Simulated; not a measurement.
{"formula": "MgCdSe2", "space_group": "P3m1", "property": "point defect", "of": {"defect": "V on Mg's site"}, "method": {"name": "HSE06 supercell at one k-point, with the atoms held where r²SCAN+rVV10 left them after a search in PBEsol, and corrected for its size", "program": "VASP 6.6.1, with our DFT code for the band gap and the permittivities, and pydefect 0.10.1 for the correction", "known_error": "Twelve levels of V to Ni in five semiconductors, none an oxide or halide, lay 0.2 eV too near the valence band on average and up to 0.75."}, "notes": ["Charges from +3 to −1 were calculated, in a supercell of 48 atoms whose images lie 11.0 Å apart. There, at one mean-value k-point, away from Γ, VASP relaxed 26 defect structures with PBEsol, and then, with r²SCAN+rVV10, the best at each charge that the defect held. A relaxation stops, often at its first step in the second functional, once it is predicted to gain under 4 meV more in the first or 8 meV in the second, and that gain is counted. One that runs out of steps may have up to 50 meV left. The size correction (after Kumagai and Oba) uses a static permittivity of 7.8 to 8.2 by axis.", "Where V has a partly filled d or f shell, its levels are less sure, since its structures and spins come from semilocal functionals, and a hybrid too can misplace such a shell.", "Only the nearest neighbours are listed, so longer bonds may be left out.", "The remaining notes are on the crystal's structure and ground state.", "The gap in r²SCAN+rVV10 is typically 20 to 30% too narrow, by our tests."], "structure": {"cell": {"a": 4.262, "c": 6.922}, "sites": [["Mg", "1a", 0, 0, 0], ["Cd", "1b", "1/3", "2/3", 0.4932], ["Se", "1a", 0, 0, 0.6285], ["Se", "1b", "1/3", "2/3", 0.1111]], "relaxed_in": "r²SCAN+rVV10", "starting_structure": "a calculated one from the Open Quantum Materials Database"}, "values": {"host_band_gap_eV": 2.36, "stable_charges": [1, 0], "transition_levels": [{"charges": "+1/0", "above_valence_band_eV": 1.28, "below_conduction_band_eV": 1.08}]}, "ground_state": {"method": "r²SCAN+rVV10", "program": "our DFT code", "energy_above_hull_meV_per_atom": 13, "magnetic_order": "none"}, "notes_on_the_results": {"notes": ["VASP then ran HSE06 on three of the defect's structures and on the perfect cell, with the atoms held. Those are the states that were stable in r²SCAN or might become so, with any other spin that lay lowest in PBEsol but that neither of the two could hold, and the hybrid hasn't tested any other charge. The valence-band top is the perfect cell's highest level, moved by r²SCAN's step from its k-point to the true top, and the gap of 2.4 eV is HSE06's by our DFT code.", "As the Fermi level rises through the gap, the defect's charge goes from +1 to 0. (+1/0) lies 1.28 eV above the valence-band top and 1.08 eV below the conduction-band bottom. No negative state was found to be stable in the gap.", "Counting from the valence-band top, the study from r²SCAN+rVV10's energies, in the same gap, has (+1/0) at 1.47 eV.", "At a charge of +1, with two unpaired electrons and 92% of the atoms' spin on one V, it has 4 Se at 2.45 to 2.48 Å, where Mg had 4 Se at 2.58 Å. At a charge of 0, with three unpaired electrons and 96% of the atoms' spin on one V, it has 4 Se at 2.57 Å, where Mg had 4 Se at 2.58 Å."]}, "run_times": {"this_property": ["Our DFT code, r²SCAN single point, 2 runs (4 atoms): 7 s (108 k-points) and 9 s (450 k-points) on 4 vCPUs (AMD EPYC).", "Our DFT code, r²SCAN single point with band energies, 2 runs (4 atoms, 108 k-points): 6 s (bands at 3 k-points) and 8 s (bands at 69 k-points) on 4 vCPUs (AMD EPYC).", "Our DFT code, HSE06 single point (4 atoms, 108 k-points): 12 s on 16 vCPUs (Intel Xeon).", "Our DFT code, r²SCAN single point with band energies (4 atoms, 240 k-points, bands at 4 k-points): 10 s on 4 vCPUs (Intel Xeon).", "Our DFT code, r²SCAN DFPT Γ-point phonons, permittivity and Born charges with their ground state (4 atoms, 196 k-points, further k-points of its own for the field's response): 58 s on 4 vCPUs (Intel Xeon).", "pydefect, finite-size charge corrections, 27 runs: 1 to 3 s each on 4 vCPUs, summing to 57 s.", "Its runs, timed or not, include those on the perfect crystal, and the semilocal search for the defect's structures."]}}